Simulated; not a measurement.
{"material": "amorphous SiO₂/largely crystalline HfO₂ with an oxide layer of Tb", "family": "dipole layers between amorphous silica and largely crystalline hafnia", "design": {"dopant": "Tb", "codopant": null, "share": 50}, "added_cations_1e14_per_cm2": {"Tb": 7.26}, "method": "Learned potentials made this structure. NEP89 quenched the two films, and PET-MAD relaxed them, and then, with every mass set to 25 u, melted the middle of the stack at 5000 K, held it at 3200 K for 4.5 ps, cooled it to 1400 K in 9 ps and then to 100 K, and relaxed it. r²SCAN in our DFT code at 500 eV (PAW, Γ point, dipole correction) then relaxed it for up to 12 steps, towards 0.12 eV/Å. Atoms tagged 0 stayed where the potentials put them, and those tagged 2 moved as one body. The undoped stacks' and crystalline oxides' values were calculated beforehand in our DFT code, with the same PAW files. A threshold shift is the vacuum step of a blank, which is the same stack with a layer of HfO₂, less this stack's. The learned potential is poor for open 4f shells, so it melted Y in place of Tb, and only the DFT relaxation tells the two apart. There Tb is trivalent, with its 4f electrons held in the core, so their levels are left out of the gap.", "check_against_measurements": "This method missed its check: for six elements, differences between mean shifts were 0.32 V off, where 0.25 was allowed and predicting no change gives 0.44. That supports a large change's direction, and not its size. The other quantities are unchecked. No measured shift was compared for Tb.", "limits": "There is no silicon channel, gate metal or fixed charge, and the layer was put at the interface by hand. The potentials have no explicit long-range electrostatics. PET-MAD's energies favour large dipoles more than r²SCAN's do, so it probably exaggerates differences between layers. The slab's free faces can set its gap. The melt's height is fixed by an assumed volume for each oxide, which the added thickness mostly repeats.", "note": "This is one small glass. Its step scatters from glass to glass by 0.6 to 1.2 V, depending on the layer, so only the mean of many is a prediction. A state's shares are as our DFT code divides it among the atoms, and another division would give other shares.", "caution": "Some of these results are doubtful; see the notes after them.", "zero_of_the_shifts": "The blank only adds HfO₂ to HfO₂, which should shift nothing, yet its vacuum step lies 0.26 ± 0.05 V from that of the stack with no layer, for an unknown cause. So the zero of these shifts is unsure by about that much, and those from the blank were mostly more negative than the measured ones.", "threshold_shift_of_all_cells_V": {"mean": -0.387, "standard_error": 0.08, "cells": 128, "mean_from_the_stack_with_no_layer": -0.123}, "r2SCAN": {"vacuum_step_hafnia_less_silica_eV": -1.233, "slab_gap_eV": 3.368, "highest_filled_state_shares": {"Si": 0.01, "O": 0.95, "Hf": 0.02, "Tb": 0.03}, "lowest_empty_state_shares": {"Si": 0.0, "O": 0.4, "Hf": 0.6, "Tb": 0.01}, "threshold_shift_V": -0.293, "largest_force_left_eV_per_angstrom": 0.133, "dopants": {"Tb": {"effective_coordination_number": 5.4, "oxygen_bond_angstrom": 2.296, "share_of_its_oxygens_on_Si": 0.45, "share_of_its_oxygens_on_Hf": 0.52}}, "Si_O_Si_bridges": 41, "oxygens_on_one_Si": 14, "O_O_bonds": 0}, "structure_from_the_learned_potentials": {"cell_angstrom": [10.5, 10.5, 29.0], "elements": "Si Si O O Si O Si O Si Si O O O O O O Si O O Si O O Si O O O O O Si O O O O Si O O Si Si O O Si O Si Si O O Si Si O O O O O O Si O O O O O O O Si O O Si O Si Si O O Si O O O Hf Hf O Hf Hf O Hf Hf O O O O O O Hf O O O O O O O O O Hf Hf O O O Hf Hf O O O Hf O O O O Hf O Hf O O Hf Hf O Hf Hf Hf Hf O O O O O Hf O Hf O O O O O Hf O O O Hf Tb O Tb Tb Tb Tb O Tb O O O O Tb O O Tb O O O O", "tags": "10101111000111100010000110110000000110011110001110101001110001100001000111221222111212212211122122212112111212222121112212112121112222112121112211111111111111111111", "positions_angstrom": [[9.975, 4.964, 10.987], [3.743, 7.962, 6.183], [5.785, 5.422, 15.218], [6.683, 7.696, 8.078], [9.948, 3.527, 16.11], [1.235, 7.774, 9.57], [6.776, 1.175, 10.344], [2.75, 5.685, 9.333], [7.82, 4.75, 7.236], [2.595, 2.684, 7.513], [5.491, 1.182, 6.35], [3.305, 5.064, 16.637], [4.679, 7.488, 12.601], [7.805, 10.422, 10.265], [2.846, 10.403, 10.454], [7.615, 5.301, 8.755], [2.109, 6.927, 8.493], [10.08, 1.79, 8.349], [6.245, 6.604, 10.539], [6.416, 6.373, 8.963], [4.412, 10.348, 8.312], [3.906, 3.559, 7.832], [4.159, 0.345, 6.775], [5.294, 0.601, 10.887], [4.8, 8.643, 10.275], [9.396, 4.462, 7.073], [3.217, 4.76, 12.617], [7.407, 2.294, 11.25], [6.806, 7.455, 6.467], [1.114, 6.364, 7.361], [6.284, 1.548, 8.846], [2.072, 2.208, 8.949], [2.573, 7.153, 5.331], [4.028, 4.717, 8.953], [5.128, 5.672, 8.3], [10.471, 3.673, 10.1], [10.054, 7.663, 9.54], [6.64, 1.864, 7.281], [7.368, 5.939, 6.211], [0.682, 5.547, 11.887], [0.304, 0.578, 16.862], [4.339, 2.116, 15.468], [8.349, 9.479, 11.48], [9.496, 8.738, 6.539], [3.752, 9.564, 5.883], [1.523, 3.654, 6.839], [2.094, 0.876, 11.526], [0.531, 2.27, 9.569], [4.416, 4.009, 10.353], [0.493, 5.216, 5.143], [7.012, 8.648, 11.962], [6.892, 3.44, 7.004], [8.836, 4.699, 12.125], [9.544, 8.254, 8.1], [1.056, 6.641, 5.769], [9.725, 6.122, 9.833], [9.483, 8.512, 10.769], [0.673, 1.285, 10.858], [3.296, 7.754, 7.748], [2.926, 1.389, 6.622], [8.011, 1.134, 6.883], [6.941, 1.011, 18.406], [3.987, 3.605, 11.882], [10.473, 7.84, 5.586], [5.292, 7.533, 5.851], [9.605, 1.288, 6.855], [10.063, 10.273, 6.473], [4.344, 10.146, 9.922], [0.107, 3.94, 6.135], [7.954, 8.522, 5.996], [10.096, 2.412, 5.747], [5.693, 7.863, 11.437], [10.499, 7.036, 17.628], [4.784, 7.93, 17.959], [1.947, 4.178, 22.04], [8.666, 0.677, 23.421], [4.279, 3.954, 19.783], [4.665, 7.683, 21.846], [3.42, 0.679, 23.431], [6.081, 2.429, 22.321], [6.274, 9.564, 20.23], [1.938, 0.755, 19.709], [1.657, 5.624, 17.51], [9.917, 4.181, 21.835], [1.122, 4.057, 18.439], [9.916, 0.68, 21.839], [4.716, 2.433, 23.797], [5.453, 4.108, 18.186], [4.666, 0.683, 21.843], [0.833, 5.929, 22.321], [5.225, 3.084, 12.791], [5.729, 6.213, 20.14], [6.728, 2.712, 16.482], [9.915, 7.68, 21.836], [1.946, 7.681, 22.041], [9.093, 3.67, 14.742], [9.964, 2.432, 23.795], [7.524, 9.43, 23.845], [7.523, 5.925, 23.85], [3.386, 9.388, 17.379], [6.081, 9.429, 22.323], [8.249, 5.085, 19.417], [3.507, 9.775, 19.667], [2.273, 2.43, 23.857], [0.251, 7.729, 19.476], [7.413, 6.816, 19.139], [0.479, 5.911, 20.216], [2.274, 9.43, 23.856], [0.77, 2.274, 20.258], [3.418, 7.68, 23.433], [7.195, 0.679, 22.03], [4.666, 4.187, 21.846], [1.946, 0.68, 22.043], [0.734, 9.613, 20.212], [0.833, 2.429, 22.325], [3.467, 2.108, 19.644], [4.917, 3.987, 16.14], [2.238, 7.774, 18.511], [9.965, 9.426, 23.796], [8.67, 7.676, 23.422], [7.313, 3.075, 18.418], [7.522, 2.427, 23.844], [5.201, 0.638, 19.584], [4.005, 7.463, 19.731], [0.832, 9.429, 22.324], [10.038, 3.968, 19.629], [7.196, 4.179, 22.031], [8.693, 2.42, 19.789], [4.619, 0.428, 17.651], [9.654, 0.137, 17.907], [7.192, 7.677, 22.037], [3.418, 4.179, 23.432], [9.964, 5.927, 23.792], [8.669, 4.177, 23.42], [7.352, 6.959, 17.236], [0.28, 9.893, 15.772], [4.715, 5.93, 23.807], [3.22, 5.633, 19.546], [2.272, 5.93, 23.852], [6.123, 0.782, 16.188], [8.785, 8.318, 19.308], [7.042, 9.476, 16.148], [4.717, 9.432, 23.802], [6.078, 5.927, 22.329], [2.616, 6.683, 12.089], [6.435, 1.059, 14.212], [5.761, 7.586, 15.807], [7.468, 3.058, 13.195], [9.002, 8.472, 16.578], [4.397, 1.141, 13.562], [9.111, 10.135, 12.703], [8.583, 0.209, 19.809], [3.057, 2.195, 11.844], [0.489, 4.815, 15.943], [9.337, 7.624, 14.651], [5.93, 2.556, 20.207], [0.297, 9.244, 13.708], [9.12, 3.636, 17.526], [2.04, 0.123, 12.942], [10.202, 5.782, 13.932], [0.209, 2.058, 16.225], [1.757, 0.368, 17.699], [1.374, 7.373, 13.623], [4.178, 9.268, 15.618]]}, "structure_after_r2SCAN": {"cell_angstrom": [10.5, 10.5, 29.0], "elements": "Si Si O O Si O Si O Si Si O O O O O O Si O O Si O O Si O O O O O Si O O O O Si O O Si Si O O Si O Si Si O O Si Si O O O O O O Si O O O O O O O Si O O Si O Si Si O O Si O O O Hf Hf O Hf Hf O Hf Hf O O O O O O Hf O O O O O O O O O Hf Hf O O O Hf Hf O O O Hf O O O O Hf O Hf O O Hf Hf O Hf Hf Hf Hf O O O O O Hf O Hf O O O O O Hf O O O Hf Tb O Tb Tb Tb Tb O Tb O O O O Tb O O Tb O O O O", "tags": "10101111000111100010000110110000000110011110001110101001110001100001000111221222111212212211122122212112111212222121112212112121112222112121112211111111111111111111", "positions_angstrom": [[10.043, 5.053, 10.809], [3.743, 7.962, 6.183], [6.297, 5.163, 14.452], [6.683, 7.696, 8.078], [10.384, 3.426, 15.565], [1.275, 7.832, 9.55], [6.779, 1.262, 10.352], [2.752, 5.688, 9.322], [7.82, 4.75, 7.236], [2.595, 2.684, 7.513], [5.491, 1.182, 6.35], [3.704, 5.299, 15.895], [4.961, 7.441, 12.741], [7.846, 10.536, 10.245], [2.823, 10.478, 10.329], [7.615, 5.301, 8.755], [2.109, 6.927, 8.493], [10.08, 1.79, 8.349], [6.242, 6.63, 10.53], [6.416, 6.373, 8.963], [4.412, 10.348, 8.312], [3.906, 3.559, 7.832], [4.159, 0.345, 6.775], [5.308, 0.594, 10.88], [4.704, 8.648, 10.436], [9.396, 4.462, 7.073], [3.203, 4.769, 12.67], [7.324, 2.466, 11.178], [6.806, 7.455, 6.467], [1.114, 6.364, 7.361], [6.284, 1.548, 8.846], [2.072, 2.208, 8.949], [2.573, 7.153, 5.331], [4.028, 4.717, 8.953], [5.128, 5.672, 8.3], [10.503, 3.758, 9.93], [10.101, 7.756, 9.532], [6.64, 1.864, 7.281], [7.368, 5.939, 6.211], [0.826, 5.636, 11.597], [0.578, 0.498, 16.254], [4.57, 1.984, 15.216], [8.403, 9.616, 11.455], [9.496, 8.738, 6.539], [3.752, 9.564, 5.883], [1.523, 3.654, 6.839], [2.112, 0.95, 11.427], [0.531, 2.308, 9.535], [4.42, 4.08, 10.384], [0.493, 5.216, 5.143], [7.109, 8.699, 11.88], [6.892, 3.44, 7.004], [8.937, 4.831, 11.952], [9.544, 8.254, 8.1], [1.056, 6.641, 5.769], [9.698, 6.232, 9.727], [9.61, 8.658, 10.781], [0.654, 1.366, 10.854], [3.296, 7.754, 7.748], [2.926, 1.389, 6.622], [8.011, 1.134, 6.883], [7.169, 1.054, 17.779], [3.982, 3.63, 11.908], [10.473, 7.84, 5.586], [5.292, 7.533, 5.851], [9.605, 1.288, 6.855], [10.063, 10.273, 6.473], [4.339, 10.155, 9.916], [0.107, 3.94, 6.135], [7.954, 8.522, 5.996], [10.096, 2.412, 5.747], [5.791, 7.889, 11.457], [10.763, 6.944, 16.955], [4.961, 7.909, 17.227], [2.15, 4.188, 21.362], [8.869, 0.687, 22.744], [4.494, 3.936, 19.078], [4.868, 7.693, 21.168], [3.622, 0.69, 22.753], [6.283, 2.439, 21.643], [6.493, 9.553, 19.564], [2.196, 0.713, 19.084], [2.038, 5.658, 16.915], [10.12, 4.192, 21.158], [1.552, 4.056, 17.863], [10.119, 0.69, 21.162], [4.918, 2.443, 23.12], [5.662, 4.062, 17.475], [4.868, 0.693, 21.166], [1.036, 5.94, 21.644], [5.174, 3.132, 12.861], [5.956, 6.223, 19.46], [7.088, 2.748, 15.776], [10.117, 7.691, 21.158], [2.149, 7.692, 21.363], [9.448, 3.636, 14.287], [10.167, 2.442, 23.118], [7.727, 9.44, 23.167], [7.726, 5.935, 23.172], [3.587, 9.351, 16.662], [6.283, 9.44, 21.646], [8.437, 4.995, 18.668], [3.72, 9.738, 19.076], [2.476, 2.44, 23.179], [0.464, 7.706, 18.776], [7.624, 6.736, 18.409], [0.683, 5.902, 19.541], [2.477, 9.44, 23.178], [0.999, 2.248, 19.584], [3.621, 7.69, 22.755], [7.398, 0.689, 21.352], [4.868, 4.197, 21.168], [2.148, 0.69, 21.365], [0.897, 9.611, 19.531], [1.036, 2.439, 21.647], [3.71, 2.071, 18.966], [5.126, 3.961, 15.418], [2.446, 7.781, 17.867], [10.168, 9.436, 23.118], [8.872, 7.686, 22.744], [7.59, 3.116, 17.759], [7.725, 2.437, 23.167], [5.432, 0.637, 18.947], [4.254, 7.507, 19.04], [1.035, 9.439, 21.646], [10.354, 3.932, 18.932], [7.399, 4.19, 21.353], [8.918, 2.428, 19.168], [4.899, 0.25, 17.073], [9.844, 0.184, 17.24], [7.395, 7.688, 21.36], [3.621, 4.189, 22.754], [10.167, 5.937, 23.115], [8.871, 4.187, 22.743], [7.522, 6.854, 16.524], [0.559, 9.735, 15.27], [4.918, 5.94, 23.13], [3.487, 5.659, 18.815], [2.475, 5.94, 23.174], [6.401, 0.776, 15.682], [8.988, 8.25, 18.544], [7.154, 9.384, 15.57], [4.92, 9.442, 23.124], [6.281, 5.937, 21.651], [2.807, 6.676, 11.936], [6.575, 0.991, 13.734], [5.932, 7.499, 15.002], [7.508, 3.312, 13.159], [9.122, 8.49, 16.023], [4.462, 0.928, 13.328], [9.127, 10.297, 12.667], [8.837, 0.23, 19.18], [3.072, 2.241, 11.752], [0.92, 4.697, 15.411], [9.421, 7.635, 14.094], [6.146, 2.594, 19.539], [0.414, 9.166, 13.216], [9.547, 3.515, 16.968], [2.137, 0.117, 12.789], [10.375, 5.761, 13.636], [0.608, 1.953, 15.564], [2.008, 0.319, 17.1], [1.605, 7.332, 13.458], [4.296, 9.377, 14.869]]}, "notes_on_the_results": {"known_limit": "Where our DFT code holds a lanthanide's 4f shell in the core, it uses pslibrary's PAW files with an added f projector. That projector was set by agreement with VASP, so a repeat in VASP isn't wholly independent. "}, "run_times": ["melt and quench of 2 cells with the learned potential PET-MAD, 64 runs (164 atoms): 2,140 to 5,360 s each on 4 vCPUs (AMD EPYC, Intel Xeon).", "r²SCAN relaxation in our DFT code, 128 runs (164 atoms): 125 to 1,209 s each on 16 vCPUs (AMD EPYC, Intel Xeon).", "HSE06 single point in our DFT code, 4 runs (164 atoms): 485 to 1,834 s each on 16 vCPUs (AMD EPYC, Intel Xeon)."]}